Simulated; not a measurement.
{"formula": "Ba2MnTiS6", "space_group": "R-3m", "property": "relaxed structure and formation energy", "method": {"name": "r²SCAN", "program": "dft", "known_error": "On compounds other than oxides and halides in our tests, it missed measured formation enthalpies by 0.06 eV per atom and volumes by 1.6% on average. Its competing phases and elements may have used any of our builds. Put on one zero, their energies agreed within 0.13 meV per atom in nine of ten, but about one magnetic run in fifty ended in another state."}, "notes": ["A learned potential took the relaxation's first steps, and DFT finished it. No distortion of lower symmetry was looked for, except any that an order of spins or orbitals brings, so the crystal may be unstable against one.", "The hull is built from a list of measured and predicted phases of these elements, in the same method. Most of those were relaxed by a learned potential and then loosely by DFT, which in a few left the potential's cell as it was.", "In our tests the cohesive energies of 22 transition metals missed by 0.4 eV per atom on average, and a compound carries its elements' errors in proportion.", "A label such as Ba1 counts that element's sites, in the structure's order.", "The formation energy is relative to bcc Ba, antiferromagnetic δ-Mn (lower in r²SCAN than its usual form), ω-Ti (lower in r²SCAN than its usual form) and orthorhombic S₈.", "Our list of phases has no other structure of this formula, so none was compared.", "Its gap is called direct or indirect in the zone of the magnetic cell, which is twice as large as the crystal's primitive cell and folds its bands.", "r²SCAN can choose the wrong magnetic order, or give one to a crystal that really has none."], "caution": "Some of these results are doubtful; see the notes after them.", "structure": {"cell": {"a": 6.772, "c": 33.907}, "sites": [["Ba", "6c", 0, 0, 0.1223], ["Ba", "6c", 0, 0, 0.2955], ["Mn", "3a", 0, 0, 0], ["Mn", "3b", 0, 0, 0.5], ["Ti", "6c", 0, 0, 0.4142], ["S", "18h", 0.1602, 0.8398, 0.4586], ["S", "18h", 0.1633, 0.8367, 0.0406]], "relaxed_in": "r²SCAN", "before_relaxation": {"source": "a calculated one from the Alexandria database", "space_group": "R-3m", "cell": {"a": 6.795, "c": 33.906}, "sites": [["Ba", "6c", 0, 0, 0.1221], ["Ba", "6c", 0, 0, 0.2959], ["Mn", "3a", 0, 0, 0], ["Mn", "3b", 0, 0, 0.5], ["Ti", "6c", 0, 0, 0.4148], ["S", "18h", 0.1605, 0.8395, 0.4589], ["S", "18h", 0.1629, 0.8371, 0.0405]]}}, "values": {"formation_energy_eV_per_atom": -1.666, "energy_above_hull_meV_per_atom": 55, "cohesive_energy_eV_per_atom": 4.64, "band_gap_eV": 0.06, "gap_is_direct": true, "least_direct_gap_eV": 0.06, "density_g_per_cm3": 4.22, "volume_Å3_per_atom": 22.45, "magnetic_order": "antiferromagnetic", "kind_of_order_is_decided_in_this_method": true, "net_moment_μB_per_formula_unit": 0.0, "dimensions_of_bonding": 3, "is_polar": false, "nearest_neighbours_Å": {"Mn–S": 2.35, "Ti–S": 2.41, "Ba–S": 3.32}, "neighbours": {"Ba1 and Ba2": "12 S at 3.32 to 3.60 Å", "Mn1": "6 S at 2.36 Å [MnS₆ octahedron]", "Mn2": "6 S at 2.35 Å and 2 Ti at 2.91 Å [MnS₆ octahedron]", "Ti": "6 S (3 at 2.41 and 3 at 2.42 Å) and 1 Mn at 2.91 Å [TiS₆ octahedron, angles 85 to 92°]", "S1 and S2": "1 Mn at 2.35 to 2.36 Å, 1 Ti at 2.41 to 2.42 Å (Mn–S–Ti 75 to 179°) and 4 Ba at 3.32 to 3.60 Å"}, "lowest_mixture_of_other_formulas": [{"formula": "Ba2TiS4", "space_group": "Pnma", "share_of_atoms": 0.7, "formation_energy_eV_per_atom": -2.123, "structure_is_from": "the Materials Project"}, {"formula": "MnS2", "space_group": "P-3m1", "share_of_atoms": 0.3, "formation_energy_eV_per_atom": -0.782, "structure_is_by_analogy": true}], "energy_above_that_mixture_meV_per_atom": 55}, "notes_on_the_results": {"notes": ["Through its 12 S, Ba1 shares faces with 7 Ba, 4 Mn and 3 Ti, and corners with 9 Ba and 3 Ti. Through its 12 S, Ba2 shares faces with 7 Ba, 3 Mn and 4 Ti, and corners with 9 Ba and 3 Mn. Through its 6 S, Mn1 shares faces with 8 Ba, and corners with 6 Ti. Through its 6 S, Mn2 shares faces with 6 Ba and 2 Ti, and corners with 6 Ba. Through its 6 S, Ti shares faces with 7 Ba and 1 Mn, and corners with 3 Ba and 3 Mn.", "Calculated moments can open a gap as narrow as this crystal's in one that is really a metal, as r²SCAN's do in TaSe₂, though a real gap may also be wider."]}, "run_times": {"relaxation_and_ground_state": ["The learned potential PET-OMat, first guess at the structure, which DFT may not use (20 atoms): 9 s on 4 vCPUs (AMD EPYC).", "r²SCAN single point (20 atoms, 25 k-points, spin-polarised): 15 s on 4 vCPUs (AMD EPYC).", "r²SCAN single point, 11 runs (spin-polarised): from 6 s (20 atoms, 108 k-points, light settings) to 80 s (80 atoms, 32 k-points, light settings) on 16 vCPUs (AMD EPYC), summing to 5.7 min.", "r²SCAN relaxation (20 atoms, 108 k-points, spin-polarised, 6 steps): 18 s on 16 vCPUs (AMD EPYC).", "r²SCAN single point with band energies, 3 runs (40 atoms, 128 k-points, spin-polarised): from 74 s (bands at 10 k-points) to 2.8 min (bands at 108 k-points) on 16 vCPUs (AMD EPYC), summing to 5.3 min.", "Together these used 3.0 vCPU-hours."]}}